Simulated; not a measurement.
{"formula": "NH4LiSO4", "space_group": "Pna2_1", "property": "electric field gradients and quadrupole couplings", "method": {"name": "r²SCAN", "program": "dft", "known_error": "In our tests on 74 crystals, 83 quadrupole couplings of various elements lay typically 10% from the measured ones, and within 25% four times in five, though small ones can be far off."}, "notes": ["The gradients are for atoms at rest. Vzz is the tensor's principal value of largest size. A coupling is the size of eQVzz/h, for the isotope's tabulated quadrupole moment Q (Stone, IAEA, INDC(NDS)-0833, 2021). A site's number counts its element's sites in the structure's order.", "Our tests had no ²H, and no ¹⁴N in a molecule. Where water or a CH₃, NH₃ or NH₄ group turns, a measured coupling is an average, and can be far smaller.", "The remaining notes are on the crystal's structure and ground state.", "The gap in r²SCAN is typically 20 to 30% too narrow, by our tests."], "caution": "Some of these results are doubtful; see the notes after them.", "values": {"sites": {"Li": {"Vzz_1e21_V_per_m2": 0.056, "asymmetry": 0.36, "isotope": "7Li", "quadrupole_coupling_size_MHz": 0.054, "highest_NQR_line_MHz": 0.028}, "N": {"Vzz_1e21_V_per_m2": -0.76, "asymmetry": 0.99, "isotope": "14N", "quadrupole_coupling_size_MHz": 0.375, "highest_NQR_line_MHz": 0.374}, "H1": {"Vzz_1e21_V_per_m2": 3.22, "asymmetry": 0.0, "isotope": "2H", "quadrupole_coupling_size_MHz": 0.223, "highest_NQR_line_MHz": 0.167}, "H2": {"Vzz_1e21_V_per_m2": 3.15, "asymmetry": 0.04, "isotope": "2H", "quadrupole_coupling_size_MHz": 0.218, "highest_NQR_line_MHz": 0.166}, "H3": {"Vzz_1e21_V_per_m2": 2.57, "asymmetry": 0.02, "isotope": "2H", "quadrupole_coupling_size_MHz": 0.177, "highest_NQR_line_MHz": 0.134}, "H4": {"Vzz_1e21_V_per_m2": 2.64, "asymmetry": 0.03, "isotope": "2H", "quadrupole_coupling_size_MHz": 0.182, "highest_NQR_line_MHz": 0.138}, "S": {"Vzz_1e21_V_per_m2": -0.54, "asymmetry": 0.67, "isotope": "33S", "quadrupole_coupling_size_MHz": 0.908, "highest_NQR_line_MHz": 0.486}, "O1": {"Vzz_1e21_V_per_m2": 13.4, "asymmetry": 0.02, "isotope": "17O", "quadrupole_coupling_size_MHz": 8.27, "highest_NQR_line_MHz": 2.48}, "O2": {"Vzz_1e21_V_per_m2": 13.5, "asymmetry": 0.02, "isotope": "17O", "quadrupole_coupling_size_MHz": 8.33, "highest_NQR_line_MHz": 2.5}, "O3": {"Vzz_1e21_V_per_m2": 13.6, "asymmetry": 0.07, "isotope": "17O", "quadrupole_coupling_size_MHz": 8.43, "highest_NQR_line_MHz": 2.53}, "O4": {"Vzz_1e21_V_per_m2": 13.6, "asymmetry": 0.1, "isotope": "17O", "quadrupole_coupling_size_MHz": 8.42, "highest_NQR_line_MHz": 2.52}}}, "structure": {"cell": {"a": 8.744, "b": 9.087, "c": 5.27}, "sites": [["Li", "4a", 0.1827, 0.0876, 0], ["N", "4a", 0.0037, 0.279, 0.4853], ["H", "4a", 0.0089, 0.8229, 0.9063], ["H", "4a", 0.0305, 0.2682, 0.6732], ["H", "4a", 0.093, 0.333, 0.3957], ["H", "4a", 0.0961, 0.6615, 0.9604], ["S", "4a", 0.203, 0.919, 0.4974], ["O", "4a", 0.035, 0.9091, 0.4973], ["O", "4a", 0.2303, 0.2825, 0.8949], ["O", "4a", 0.2422, 0.4426, 0.2619], ["O", "4a", 0.2479, 0.5461, 0.8393]], "relaxed_in": "r²SCAN", "starting_structure": "a calculated one from the Materials Project"}, "ground_state": {"method": "r²SCAN", "program": "dft", "energy_above_hull_meV_per_atom": 0, "magnetic_order": "none"}, "notes_on_the_results": {"notes": ["By Löwdin's projections, N's p orbital along the axis of Vzz holds 1.43 electrons, and the two across it 1.40 each on average. These counts move charge from anions to cations, so they compare only between sites with like neighbours, and to about 0.03 electron. In our tests an imbalance of under 0.2 electron followed the gradient poorly.", "Where the asymmetry is near 1, Vzz's sign and axis say little."]}, "run_times": {"this_property": ["r²SCAN single point with electric field gradients (44 atoms, 90 k-points): 13 s on 16 vCPUs (AMD EPYC).", "r²SCAN single point (44 atoms, 90 k-points): 18 s on 16 vCPUs (AMD EPYC).", "Together these used 8.3 vCPU-minutes."]}}